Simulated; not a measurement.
{"formula": "Cs2HfF6", "space_group": "P-3m1", "property": "point defect", "of": {"defect": "interstitial F"}, "method": {"name": "r²SCAN supercell at one k-point, searched from several starting structures in PBEsol, corrected for its size, and set against HSE06's band edges", "program": "VASP 6.6.1, with our DFT code for the band edges and the permittivity, and pydefect 0.10.1 for the correction", "known_error": "This sort of defect wasn't checked systematically, but donors' levels deeper than 0.1 eV were 0.4 eV from measured ones on average, and anion vacancies' 0.6 eV, and localised holes were up to 0.8 eV too deep; formation energies were 0.5 eV off for Schottky and Frenkel pairs, nearly all in halides, and a like calculation of neutral oxygen vacancies was 0.8 eV off."}, "notes": ["Charges from +1 to −1 were calculated, in a supercell of 54 atoms whose images lie 10.0 Å apart. There, at one mean-value k-point, away from Γ, VASP relaxed eleven defect structures with PBEsol, and then, with r²SCAN, the best at each charge that the defect held. A relaxation stops, often at its first step in the second functional, once it is predicted to gain under 4 meV more in the first or 8 meV in the second, and that gain is counted. One that runs out of steps may have up to 50 meV left. The size correction (after Kumagai and Oba) uses a static permittivity of 7.2 to 7.5 by axis.", "Only its likeliest places were calculated, so a lower one may have been missed. Only the nearest neighbours are listed, so longer bonds may be left out. HSE06 often makes so wide a gap too narrow, by a few tenths of an eV or, in the widest, by over 2 eV, so levels may lie further from one edge or both than is given, and one just inside the true gap may be missed. The edges' error also passes into the formation energies of charged states, and of those with a shallow or localised carrier.", "The remaining notes are on the crystal's structure and ground state.", "The gap of a halide in r²SCAN is typically 25 to 35% too narrow, by our tests."], "caution": "Some of these results are doubtful; see the notes after them.", "structure": {"cell": {"a": 6.382, "c": 4.982}, "sites": [["Cs", "2d", "1/3", "2/3", 0.3033], ["Hf", "1a", 0, 0, 0], ["F", "6i", 0.1514, 0.8486, 0.7778]], "relaxed_in": "r²SCAN", "starting_structure": "a measured one from the Crystallography Open Database"}, "values": {"host_band_gap_eV": 9.58, "stable_charges": [0, -1], "further_charges_may_be_stable": true, "transition_levels": [{"charges": "0/-1", "above_valence_band_eV": 4.3, "below_conduction_band_eV": 5.28, "kind": "hole localised at the defect"}], "formation_energy_with_fermi_level_at_valence_band_top_eV": {"+1": 0.45, "0": 0.33, "-1": 4.63}, "formation_energy_with_fermi_level_in_mid_gap_eV": -0.16, "growth_for_these_energies": {"favours_the_defect": "most", "chemical_potentials_from_elements_at_0_K_eV": {"F": -1.09}, "in_equilibrium_with": ["F₂ gas at 1000 K and 1 bar"]}, "opposite_growth": {"chemical_potentials_from_elements_at_0_K_eV": {"F": -5.51}, "in_equilibrium_with": ["elemental Hf", "solid CsF from the Materials Project"], "adds_to_formation_energy_eV": 4.42}, "unpaired_electrons": {"0": 1, "-1": 0}, "capture_of_a_carrier": {"charge_before": 0, "captures": "electron", "zero_phonon_line_eV": 5.28, "relaxation_energy_eV": 2.39, "mean_phonon_energy_meV": 59, "huang_rhys_factor": 40.5, "classical_barrier_to_nonradiative_capture_eV": 0.87, "emission_peak_if_radiative_eV": 2.88, "emission_width_at_300_K_eV": 0.98}}, "ground_state": {"method": "r²SCAN", "program": "our DFT code", "energy_above_hull_meV_per_atom": 0, "magnetic_order": "none"}, "notes_on_the_results": {"notes": ["Aligned by the mean electrostatic potential, HSE06's valence-band top lies 1.04 eV below r²SCAN's, and its conduction-band bottom 0.27 eV above r²SCAN's, whose gap is 8.27 eV with the supercell's settings. These values leave out spin–orbit coupling, which narrows the ground state's gap by 0.06 eV. Unless it is said below, a deep level stays put while those edges move, so its depth changes by that edge's shift.", "At the level (0/−1) the hole is localised on a pair of F that were 2.39 Å apart. Its energy is taken from the orbital that it empties, in the distorted cell with that orbital filled, since r²SCAN would spread it out, and moves with the valence-band top from r²SCAN to HSE06. It isn't known whether the defect can turn positive, since no starting structure put a second hole into the first one's distortion.", "At a charge of −1, it has 1 Hf at 2.06 Å, 2 F at 2.39 Å and 2 Cs at 2.76 Å, and 2 F atoms have moved 0.9 Å away from it. At a charge of 0 the defect has the localised hole. It is shared by two F, which close from 2.39 to 1.90 Å and hold 54% and 43% of its orbital.", "At a charge of +1 it or the atoms near it can rearrange, but the best such structure that was found misses being stable by 0.12 eV where it comes nearest: it has 2 F at 1.73 Å.", "From its element at 0 K, whatever else that would form, it costs 1.09 eV less.", "At a charge of 0 the defect can capture an electron from the conduction-band bottom, which frees 5.28 eV. The atoms then move, by 5.4 amu^½ Å in mass-weighted distance, and give 2.39 eV to phonons, so the emission peaks at 2.88 eV. Of that relaxation, 0.58 eV is the correction for the cell's size, mostly for the ions' polarisation beyond it. The motion and its forces are only those within the cell. By the forces that set off that motion, the phonons' mean energy is 59 meV, and so the Huang–Rhys factor is 40. That makes the band 0.89 eV wide at half its height in the cold, and 0.98 eV at 300 K. The two states' parabolas cross 0.87 eV up, which is the classical barrier to capture without light. Any error in HSE06's gap passes into these energies. Stiff modes rule the phonons' mean energy, so the Huang–Rhys factor is a lower bound. The electron is taken from its band's edge, though by this method it first traps itself in this crystal, by 1.31 eV, which would lower the zero-phonon line by as much. In our tests in GaN, this method's emission peaks were 0.15 to 0.9 eV too low.", "By this method a hole also traps itself in the perfect crystal, by 1.89 eV, so no more than the rest of its depth binds it to the defect.", "F₂ is taken as no richer than at 1000 K and 1 bar, and all else is at 0 K. With the Fermi level less than 4.95 eV below the conduction-band bottom its energy is below zero, so it would form until it had pushed the Fermi level back.", "The remaining notes are on the crystal's structure and ground state.", "Learned potentials relaxed some other structures of this formula and put them higher, and DFT didn't calculate them, so one may still be lower."]}, "run_times": {"this_property": ["Our DFT code, r²SCAN single point (9 atoms, 60 k-points): 3 s on 4 vCPUs (Intel Xeon Platinum 8488C).", "Our DFT code, HSE06 single point with band energies (9 atoms, 36 k-points, bands at 2 k-points): 36 s on 16 vCPUs (Intel Xeon).", "Our DFT code, r²SCAN single point with band energies (9 atoms, 150 k-points, bands at 4 k-points): 8 s on 4 vCPUs (Intel Xeon 6975P-C).", "Our DFT code, r²SCAN DFPT Γ-point phonons, permittivity and Born charges with their ground state (9 atoms, 60 k-points, further k-points of its own for the field's response): 32 s on 4 vCPUs (AMD EPYC).", "pydefect, finite-size charge corrections, 18 runs: 2 to 4 s each on 4 vCPUs, summing to 53 s.", "Its runs, timed or not, include those on the perfect crystal, and any on an element, but not those behind its hull of competing phases."]}}